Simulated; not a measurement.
{"formula": "Ag2VF6", "space_group": "P2_1/c", "property": "electric field gradients and quadrupole couplings", "method": {"name": "r²SCAN+U (U = 1 eV on V)", "program": "dft", "known_error": "In our tests on 74 crystals, none a known magnet or with a U, 83 quadrupole couplings lay typically 10% from the measured ones, but small ones can be far off, and in four salts with nearly degenerate d orbitals Fe's Mössbauer splittings were mostly 1.6 to 3 times too large."}, "notes": ["The gradients are for atoms at rest. Vzz is the tensor's principal value of largest size. A coupling is the size of eQVzz/h, for the isotope's tabulated quadrupole moment Q (Stone, IAEA, INDC(NDS)-0833, 2021). A site's number counts its element's sites in the structure's order.", "The gradients are those of the magnetic state, whose order, uneven filling of the orbitals or slight distortion can give a site a gradient or an asymmetry that the structure's symmetry forbids. Where it makes a site's atoms differ, the largest is given. An NQR line leaves out the hyperfine field of that order, which would split it.", "The remaining notes are on the crystal's structure and ground state.", "In our tests on five chlorides and bromides, the gap in r²SCAN with a U was up to 1.5 eV too narrow. We have tested no fluoride, whose gap may be several eV too narrow.", "r²SCAN+U can choose the wrong magnetic order, or give one to a crystal that really has none.", "A U can give moments to a compound with one d electron that really has none, as it does the metal SrVO₃, and VO₂, whose ions really pair."], "caution": "Some of these results are doubtful; see the notes after them.", "structure": {"cell": {"a": 6.113, "b": 7.126, "c": 7.291, "beta": 129.52}, "sites": [["Ag", "4e", 0.2976, 0.0721, 0.6233], ["V", "2a", 0, 0, 0], ["F", "4e", 0.1782, 0.7337, 0.6185], ["F", "4e", 0.1895, 0.0387, 0.8902], ["F", "4e", 0.3002, 0.1124, 0.2902]], "relaxed_in": "r²SCAN+U (U = 1 eV on V)", "starting_structure": "a calculated one from the Alexandria database"}, "values": {"sites": {"Ag": {"Vzz_1e21_V_per_m2": 4.53, "asymmetry": 0.75}, "V": {"Vzz_1e21_V_per_m2": 8.14, "asymmetry": 0.15, "Vzz_axis": "at 16° to its shortest bond (to F)", "isotope": "51V", "quadrupole_coupling_size_MHz": 10.2, "highest_NQR_line_MHz": 2.19}, "F1": {"Vzz_1e21_V_per_m2": 7.82, "asymmetry": 0.38}, "F2": {"Vzz_1e21_V_per_m2": 6.84, "asymmetry": 0.35}, "F3": {"Vzz_1e21_V_per_m2": 5.42, "asymmetry": 0.85}}}, "ground_state": {"method": "r²SCAN+U", "program": "dft", "energy_above_hull_meV_per_atom": 7, "magnetic_order": "ferromagnetic", "kind_of_order_is_decided_in_this_method": false}, "notes_on_the_results": {"notes": ["By Löwdin's projections, V's d orbitals hold 2.95 electrons, and dxy + dx²−y² − (dxz + dyz)/2 − dz² is +0.65, with z along the axis of Vzz. These counts move charge from anions to cations, so they compare only between sites with like neighbours, and to about 0.03 electron. A positive imbalance makes Vzz more positive, but uneven p orbitals, which aren't counted, often outweigh it.", "Where the asymmetry is near 1, Vzz's sign and axis say little.", "The remaining notes are on the crystal's structure and ground state.", "The crystal lies 7 meV per atom above another structure of this formula, one from our own calculations in space group P-1.", "The magnetic order is undecided, since the lowest states are too close to rank with confidence.", "The gap depends on the order: in r²SCAN+U and on the same k-points, another state, with opposed spins and no net moment, has a gap that is 0.08 eV wider.", "The electrons with a U may settle in several states, and this is the lowest that a search found in this cell."]}, "run_times": {"this_property": ["r²SCAN+U single point with electric field gradients (18 atoms, 192 k-points, spin-polarised): 46 s on 16 vCPUs (Intel Xeon).", "r²SCAN+U single point (18 atoms, 192 k-points, spin-polarised): 65 s on 16 vCPUs (Intel Xeon).", "Together these used 30 vCPU-minutes."]}}